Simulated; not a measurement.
{"formula": "YBr", "space_group": "R-3m", "property": "band gap", "method": {"name": "HSE06, without phonons or spin–orbit coupling", "program": "dft", "known_error": "We have no test on such magnets, and in our tests on 44 magnetic insulators of 3d metals HSE06 missed the measured gap by 0.7 eV on average."}, "notes": ["HSE06's band edges were sought on its k-mesh, at points where the ground state's bands lie at or near their edges, and where its own levels pointed to a narrower gap. So a place that symmetry doesn't fix is usually taken from those bands, and is only rough.", "Coordinates of k are in the reciprocal axes of the conventional cell.", "The remaining notes are on the crystal's structure and ground state.", "r²SCAN+rVV10 can choose the wrong magnetic order, or give one to a crystal that really has none."], "structure": {"cell": {"a": 3.778, "c": 29.42}, "sites": [["Y", "6c", 0, 0, 0.2138], ["Br", "6c", 0, 0, 0.3881]], "relaxed_in": "r²SCAN+rVV10", "starting_structure": "a calculated one, made by putting other elements into a structure from the Materials Project or the Crystallography Open Database and relaxing it with the learned potential PET-OMat"}, "values": {"band_gap_eV": 0.75, "gap_type": "indirect", "valence_top_at": "Γ", "conduction_bottom_at": "zone-boundary point k = (0.5, 0, 0.5)", "least_direct_gap_eV": 1.2, "least_direct_gap_at": "near k = (0.21, 0.11, 1.32)", "sizes_of_the_largest_moments_within_atomic_spheres_μB": {"Y": 0.15}}, "ground_state": {"method": "r²SCAN+rVV10", "program": "dft", "energy_above_hull_meV_per_atom": 4, "band_gap_eV": 0.55, "magnetic_order": "antiferromagnetic"}, "run_times": {"this_property": ["HSE06 single point with band energies (4 atoms, 64 k-points, bands at 5 k-points, spin-polarised): 63 s on 16 vCPUs (Intel Xeon)."]}}